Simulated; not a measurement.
{"formula": "Dy2O3", "space_group": "P-3m1", "property": "point defect", "of": {"defect": "C on O's site", "site": ["O", "1a", 0, 0, 0]}, "method": {"name": "DD-RSH-CAM supercell at one k-point, with the atoms held where r²SCAN left them after a search in PBEsol, and corrected for its size", "program": "VASP 6.6.1, with our DFT code for the band gap and the permittivities, and pydefect 0.10.1 for the correction", "known_error": "Four deep acceptors' levels were 0.4 to 1.2 eV deeper than measured."}, "notes": ["The remaining notes are on the crystal's structure and ground state.", "Dy is calculated as trivalent, with its 4f electrons held in the core, so their moment and levels are left out. Its PAW file is pslibrary's, regenerated with an added f projector that was set by agreement with VASP.", "The gap in r²SCAN is usually too narrow, but the 4f levels that are left out, above all Pr's and Tb's, can really lie inside a wide gap, and make the real one narrower still."], "caution": "Some of these results are doubtful; see the notes after them.", "values": {"host_band_gap_eV": 6.96, "stable_charges": [4, 3, 1, 0, -1, -2], "further_charges_may_be_stable": true, "transition_levels": [{"charges": "+4/+3", "above_valence_band_eV": 3.25, "below_conduction_band_eV": 3.71}, {"charges": "+3/+1", "above_valence_band_eV": 3.57, "below_conduction_band_eV": 3.38}, {"charges": "+1/0", "above_valence_band_eV": 3.59, "below_conduction_band_eV": 3.36}, {"charges": "0/-1", "above_valence_band_eV": 3.66, "below_conduction_band_eV": 3.3}, {"charges": "-1/-2", "above_valence_band_eV": 4.37, "below_conduction_band_eV": 2.58}]}, "structure": {"cell": {"a": 3.656, "c": 5.808}, "sites": [["Dy", "2d", "1/3", "2/3", 0.2491], ["O", "1a", 0, 0, 0], ["O", "2d", "1/3", "2/3", 0.6459]], "relaxed_in": "r²SCAN", "starting_structure": "a calculated one from the Open Quantum Materials Database"}, "ground_state": {"method": "r²SCAN", "program": "our DFT code", "energy_above_hull_meV_per_atom": 44, "magnetic_order_without_4f_moments": "none"}, "notes_on_the_results": {"notes": ["Charges from +4 to −2 were calculated, in a supercell of 70 atoms whose images lie 9.7 Å apart. There, at one mean-value k-point, away from Γ, VASP relaxed 21 defect structures with PBEsol, and then, with r²SCAN, the best at each charge that the defect held. A relaxation stops, often at its first step in the second functional, once it is predicted to gain under 4 meV more in the first or 8 meV in the second, and that gain is counted. One that runs out of steps may have up to 50 meV left. The size correction (after Kumagai and Oba) uses a static permittivity of 18.4 to 18.8 by axis. Of two sites it is on the one that is lowest at a charge of −2, by 1.07 eV in PBEsol. Its other charges were started only there, and on another site its levels may differ.", "VASP then ran DD-RSH-CAM on eight of the defect's structures and on the perfect cell, with the atoms held. Those are the states that were stable in r²SCAN or might become so, and the hybrid hasn't tested any other charge. The valence-band top is the perfect cell's highest level, moved by r²SCAN's step from its k-point to the true top, and the gap of 7.0 eV is DD-RSH-CAM's by our DFT code. The 4f electrons of Dy are held in the core, so any band edge, level or trapping that they would bring is left out. DD-RSH-CAM's share of exact exchange falls from 100% at short range to 24% at long range, which is the inverse of the crystal's electronic permittivity, and is half way between at 0.3 Å.", "As the Fermi level rises through the gap, the defect's charge goes from +4 to +3, then +1, then 0, then −1, then −2. (+4/+3) lies 3.25 eV above the valence-band top and 3.71 eV below the conduction-band bottom. (+3/+1) lies 3.57 eV above the valence-band top and 3.38 eV below the conduction-band bottom. It takes more than one electron at once (negative U), and there the charge +2 lies 0.12 eV higher. (+1/0) lies 3.59 eV above the valence-band top and 3.36 eV below the conduction-band bottom. (0/−1) lies 3.66 eV above the valence-band top and 3.30 eV below the conduction-band bottom. (−1/−2) lies 4.37 eV above the valence-band top and 2.58 eV below the conduction-band bottom.", "Counting from the valence-band top, the study from r²SCAN's energies, in HSE06's gap of 5.7 eV, has (+4/+3) at 2.29 eV; (+3/0) at 2.51 eV; (0/−1) at 2.75 eV; (−1/−2) at 3.60 eV. That puts (+4/+3) 3.46 eV, (+3/0) 3.24 eV, (0/−1) 2.99 eV and (−1/−2) 2.15 eV below HSE06's conduction-band bottom.", "At a charge of −2, it has 6 Dy at 2.49 Å and 6 O at 3.04 Å, where O had 6 Dy at 2.56 Å and 6 O at 2.95 Å. At a charge of −1, with one unpaired electron and 57% of the atoms' spin on one C, it has 6 Dy at 2.55 Å and 6 O at 3.00 Å, where O had 6 Dy at 2.56 Å and 6 O at 2.95 Å. At a charge of 0, with two unpaired electrons and 60% of the atoms' spin on one C, it has 6 Dy at 2.61 Å and 6 O at 2.92 to 3.01 Å, where O had 6 Dy at 2.56 Å and 6 O at 2.95 Å. At a charge of +1, with one unpaired electron and 49% of the atoms' spin on one C, it has 6 O at 1.47 to 3.04 Å and 4 Dy at 2.45 to 2.68 Å, where O had 6 Dy at 2.56 Å and 6 O at 2.95 Å (of which 2 Dy are now 2.84 Å away), and lies 0.4 Å off the site, and 2 O atoms have moved 1.0 to 1.2 Å towards the defect's site. At a charge of +3, with one unpaired electron and 55% of the atoms' spin on one C, it has 6 O at 1.41 to 3.03 Å and 6 Dy at 2.62 to 2.74 Å, where O had 6 Dy at 2.56 Å and 6 O at 2.95 Å, and 2 O atoms have moved 1.5 to 1.6 Å towards the defect's site.", "At a charge of +4, DD-RSH-CAM leaves a force of 1.4 eV/Å, net of any in the perfect cell, on an atom, so that state might gain up to some tenths of an eV by relaxing.", "No charge more positive than +4 was calculated, though it may reach one, so a level may be missing. Each charge's spin was chosen in PBEsol, at a k-point that splits degenerate levels, so a higher one may be the true one. Only the nearest neighbours are listed, so longer bonds may be left out.", "The charge 0 is stable by only 0.04 eV, which is within this method's error, so it may not be stable at all. In our tests on nine oxides of Zn, Cd or main-group metals, DD-RSH-CAM's gap was always wider than the measured one, by 0.7 eV on average. So this gap may be too wide, and levels may lie nearer one edge or both than is given.", "The remaining notes are on the crystal's structure and ground state.", "The crystal lies 44 meV per atom above another structure of this formula, one from the Materials Project in space group Ia-3."]}, "run_times": {"this_property": ["Our DFT code, r²SCAN DFPT permittivity and Born charges with their ground state (5 atoms, 196 k-points, 256-point k-mesh for the field's response in a reduced basis, 864-point k-mesh for the sum of the electric susceptibility): 68 s on 4 vCPUs (AMD EPYC).", "Our DFT code, RPA@r²SCAN dielectric matrix at one q-point with its ground state (5 atoms, 9 k-points, 603 empty bands, 150 eV screening cutoff): 6 s on 4 vCPUs (AMD EPYC).", "Our DFT code, DD-RSH-CAM single point (5 atoms, 100 k-points): 11 s on 16 vCPUs (AMD EPYC).", "Our DFT code, DD-RSH-CAM's screened stand-in single point with band energies (5 atoms, 100 k-points, bands at 3 k-points): 26 s on 16 vCPUs (AMD EPYC).", "Our DFT code, r²SCAN single point (5 atoms, 196 k-points): 5 s on 4 vCPUs (AMD EPYC).", "Our DFT code, HSE06 single point with band energies (5 atoms, 100 k-points, bands at 3 k-points): 19 s on 16 vCPUs (AMD EPYC).", "Our DFT code, r²SCAN single point with band energies (5 atoms, 320 k-points, bands at 4 k-points): 5 s on 4 vCPUs (AMD EPYC).", "Our DFT code, r²SCAN DFPT Γ-point phonons, permittivity and Born charges with their ground state (5 atoms, 196 k-points, 256-point k-mesh for the field's response in a reduced basis, 864-point k-mesh for the sum of the electric susceptibility): 90 s on 4 vCPUs (AMD EPYC).", "pydefect, finite-size charge corrections, 37 runs: 2 to 4 s each on 4 vCPUs, summing to 93 s.", "Its runs, timed or not, include those on the perfect crystal, and the semilocal search for the defect's structures."]}}